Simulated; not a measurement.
{"formula": "NaCaMn2(HPO4)2(PO4)", "space_group": "C2/c", "property": "a calculation that gave no result", "of": {"calculation": "magnetocrystalline anisotropy", "settings": {"functional": "r2SCAN", "self-consistent": false}}, "method": {"name": "magnetocrystalline anisotropy, for the crystal as relaxed in r²SCAN+U (U = 1.7 eV on Mn)", "program": "dft"}, "notes": ["The remaining notes are on the crystal's structure and ground state.", "In our tests on oxides of divalent Mn or Ni, the gap in r²SCAN with a U was mostly too narrow, by up to 1.8 eV.", "r²SCAN+U can choose the wrong magnetic order, or give one to a crystal that really has none."], "structure": {"cell": {"a": 12.523, "b": 12.452, "c": 6.719, "beta": 115.32}, "sites": [["Na", "4e", 0, 0.052, 0.25], ["Ca", "4e", 0, 0.7131, 0.25], ["Mn", "8f", 0.2184, 0.1631, 0.6408], ["H", "8f", 0.1265, 0.5006, 0.8008], ["P", "4e", 0, 0.3099, 0.25], ["P", "8f", 0.2133, 0.1038, 0.1149], ["O", "8f", 0.0451, 0.2373, 0.4565], ["O", "8f", 0.0984, 0.3821, 0.2411], ["O", "8f", 0.1487, 0.0021, 0.5939], ["O", "8f", 0.1527, 0.4223, 0.8402], ["O", "8f", 0.1601, 0.1691, 0.902], ["O", "8f", 0.2171, 0.1704, 0.3082]], "relaxed_in": "r²SCAN+U (U = 1.7 eV on Mn)", "starting_structure": "a measured one from the Crystallography Open Database"}, "ground_state": {"method": "r²SCAN+U", "program": "dft", "energy_above_hull_meV_per_atom": 0, "magnetic_order": "antiferromagnetic"}, "notes_on_the_results": {"notes": ["The anisotropy is not settled, since spin–orbit coupling cants the spins or mixes the levels too strongly for second variation to hold. Second variation gives K = 0.0208 MJ/m³, which isn't given as a value. Spin–orbit coupling is added to the collinear state by second variation. In r²SCAN the spin moments within atomic spheres are Mn ±4.24 μB. This calculation leaves out the U, so its moments and gap differ from the ground state's. Without spin–orbit coupling, and on a rough k-mesh, the gap is about 3.6 eV. The finest k-mesh has 96 points, with 490 empty bands and a smearing of 0.05 eV."]}, "run_times": {"this_calculation": ["r²SCAN single point with force-theorem magnetic anisotropy, 2 runs (84 atoms, 12 k-points, spin-polarised): 4.9 min and 28 min (96-point k-mesh for the non-self-consistent bands) on 16 vCPUs (AMD EPYC).", "pymatgen, Ewald sums of magnetic dipoles: 2 s on 4 vCPUs (AMD EPYC).", "Together these used 8.8 vCPU-hours."]}}